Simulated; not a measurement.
{"formula": "Cs2HgF4", "space_group": "I4/mmm", "property": "spin–orbit splittings at the band edges", "method": {"name": "r²SCAN with spin–orbit coupling", "program": "dft", "known_error": "In our tests on 11 semiconductors with no atom heavier than tellurium, r²SCAN's split-off energies were typically 5% under the measured ones (in Carrier and Wei, arXiv:cond-mat/0403409), while its gaps are usually too narrow, and its spin splittings have had only one test against measurement (Sakano et al., arXiv:1205.3005)."}, "notes": ["The bands, and so the gap, were made self-consistent with spin–orbit coupling, with no atom moved.", "The crystal has an inversion, which with time reversal keeps every level twofold, so no band's spins are split.", "Coordinates of k are in the reciprocal axes of the conventional cell.", "The remaining notes are on the crystal's structure and ground state.", "The gap of a halide in r²SCAN is typically 25 to 35% too narrow, by our tests.", "With spin–orbit coupling a gap in r²SCAN is usually too narrow, so it needn't be nearer the real one than the gap without."], "structure": {"cell": {"a": 4.646, "c": 14.506}, "sites": [["Cs", "4e", 0, 0, 0.3569], ["Hg", "2a", 0, 0, 0], ["F", "4c", 0, 0.5, 0], ["F", "4e", 0, 0, 0.1545]], "relaxed_in": "r²SCAN", "starting_structure": "a calculated one from the Materials Project"}, "values": {"r²SCAN_gap_without_the_coupling_eV": 2.59, "r²SCAN_gap_with_the_coupling_eV": 2.48, "valence_top_at": "zone-boundary point k = (0.5, 0.5, 0)", "conduction_bottom_at": "Γ", "valence_spin_splitting_meV": 0, "valence_spin_splitting_coefficient_α_eV_Å": 0, "conduction_spin_splitting_meV": 0, "conduction_spin_splitting_coefficient_α_eV_Å": 0}, "ground_state": {"method": "r²SCAN", "program": "dft", "energy_above_hull_meV_per_atom": 0, "magnetic_order": "none"}, "notes_on_the_results": {"notes": ["Without the coupling, neither edge is a threefold level that lies clear of the other bands, so no split-off energy is given."]}, "run_times": {"this_property": ["r²SCAN+SOC single point with band energies (7 atoms, 75 k-points, with a search for the band edges over many further k-points): 8 s on 16 vCPUs (AMD EPYC)."]}}